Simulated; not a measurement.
{"formula": "Sr3WO6", "space_group": "C2/m", "property": "electronic permittivity and Born charges", "method": {"name": "HSE06 perturbation theory, with the ions held, on the structure from r²SCAN", "program": "dft", "known_error": "In our tests of HSE06 on 19 crystals without moments, the electronic permittivity was typically 2% from the measured one, and at worst 35% too low."}, "notes": ["The indices and the reflectance, at normal incidence, hold well below the gap and above the vibrations, and the polarisability is by Clausius and Mossotti's relation. A single permittivity is a mean over directions, and the single index and the reflectance follow from the mean electronic permittivity. The principal indices are listed lowest first, and the birefringence is their spread.", "Tensors have x along a and y in the plane of a and b, and a Born tensor is that of the atom at its site's listed position, with a row for each direction of the field. An element's sites are numbered in the structure's order.", "The structure's stability wasn't tested in HSE06.", "The values leave out spin–orbit coupling.", "The remaining notes are on the crystal's structure and ground state.", "In a wide-gap oxide of Ti, V, Nb, Ta, Mo or W, the gap in r²SCAN is typically 0 to 15% below the measured edge of absorption, by our tests."], "values": {"electronic_permittivity": 3.73, "refractive_index": 1.93, "principal_refractive_indices": [1.926, 1.927, 1.938], "birefringence": 0.012, "reflectance_below_the_gap": 0.101, "electronic_polarisability_Å3_per_formula_unit": 16.9, "electronic_permittivity_tensor": [[3.74, 0, 0.02], [0, 3.71, 0], [0.02, 0, 3.73]], "born_charges_e": [{"site": "Sr1", "mean": 2.92, "tensor": [[2.76, 0, -0.36], [0, 2.83, 0], [0.36, 0, 3.18]]}, {"site": "Sr2", "mean": 2.5, "tensor": [[2.48, 0, 0.04], [0, 2.55, 0], [-0.2, 0, 2.48]]}, {"site": "W", "mean": 7.23, "tensor": [[7.52, 0, 0.13], [0, 7.1, 0], [0.15, 0, 7.07]]}, {"site": "O1", "mean": -2.53, "tensor": [[-2.55, 0, -1.19], [0, -1.55, 0], [-1.17, 0, -3.47]]}, {"site": "O2", "mean": -2.53, "tensor": [[-2.54, 1.0, 0.63], [1.03, -2.98, -0.7], [0.56, -0.66, -2.06]]}]}, "structure": {"cell": {"a": 10.099, "b": 5.902, "c": 5.984, "beta": 123.55}, "sites": [["Sr", "2a", 0, 0, 0], ["Sr", "4i", 0.2445, 0, 0.7233], ["W", "2d", 0, 0.5, 0.5], ["O", "4i", 0.2878, 0, 0.1789], ["O", "8j", 0.0637, 0.2712, 0.3479]], "relaxed_in": "r²SCAN", "starting_structure": "a calculated one from the Alexandria database"}, "ground_state": {"method": "r²SCAN", "program": "dft", "energy_above_hull_meV_per_atom": 25, "magnetic_order": "none"}, "notes_on_the_results": {"notes": ["The remaining notes are on the crystal's structure and ground state.", "The crystal lies 25 meV per atom above another structure of this formula, one from the Materials Project in space group P1."]}, "run_times": {"this_property": ["HSE06 single point (10 atoms, 16 k-points): 8 s on 16 vCPUs (AMD EPYC).", "HSE06 DFPT permittivity and Born charges with their ground state (10 atoms, 16 k-points, 144-point k-mesh for the field's response in a reduced basis, 384-point k-mesh for the sum of the electric susceptibility, 2×2×2 k-mesh for the exact exchange in that response): 20 min on 16 vCPUs (AMD EPYC).", "Together these used 5.3 vCPU-hours."]}}